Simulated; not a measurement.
{"formula": "NaIn(TeO3)2", "space_group": "Pbca", "property": "effective masses", "method": {"name": "r²SCAN without spin–orbit coupling or phonons, as the bare bands' conductivity masses, averaged over each edge's carriers at 300 K", "program": "The DFT code and BoltzTraP2 26.3.1", "known_error": "We have no test on bands as narrow as its holes', whose masses depend strongly on the functional, and whose real carriers often hop as small polarons, while in our tests the electrons' masses of 12 semiconductors were 8% off HSE06's."}, "notes": ["A carrier's mass is the harmonic mean over directions.", "The distance to the next band is the least at one k-point, among the states within 0.1 eV of the edge.", "Spin–orbit coupling on its heavy atoms can change the masses markedly.", "The remaining notes are on the crystal's structure and ground state.", "The gap in r²SCAN is typically 20 to 30% too narrow, by our tests."], "values": {"electron_mass_mₑ": 1.2, "electron_masses_by_direction_mₑ": {"along a": 0.72, "along b": 1.2, "along c": 2.9}, "electron_density_of_states_mass_mₑ": 1.2, "effective_density_of_conduction_states_at_300_K_per_cm3": 3.2e+19, "conduction_bottom_at": "Γ", "distance_to_the_next_conduction_band_eV": 0.0, "hole_mass_mₑ": 3.6, "hole_masses_by_direction_mₑ": {"along a": 2.0, "along c": 3.3, "along b": 48}, "hole_density_of_states_mass_mₑ": 4.6, "effective_density_of_valence_states_at_300_K_per_cm3": 2.5e+20, "valence_top_at": "Γ", "distance_to_the_next_valence_band_eV": 0.0}, "structure": {"cell": {"a": 8.314, "b": 13.644, "c": 10.667}, "sites": [["Na", "8c", 0.1072, 0.1423, 0.2675], ["In", "8c", 0.2055, 0.0136, 0.0031], ["Te", "8c", 0.0305, 0.0813, 0.7183], ["Te", "8c", 0.1529, 0.745, 0.0176], ["O", "8c", 0.001, 0.5134, 0.6269], ["O", "8c", 0.0989, 0.7329, 0.6837], ["O", "8c", 0.1047, 0.5325, 0.1338], ["O", "8c", 0.1594, 0.1683, 0.0463], ["O", "8c", 0.1839, 0.5555, 0.8304], ["O", "8c", 0.236, 0.1385, 0.4757]], "relaxed_in": "r²SCAN", "starting_structure": "a measured one from the Crystallography Open Database"}, "ground_state": {"method": "r²SCAN", "program": "dft", "energy_above_hull_meV_per_atom": 0, "magnetic_order": "none"}, "run_times": {"this_property": ["r²SCAN single point with band energies, 6 runs (80 atoms, 12 k-points): from 37 s (bands at 16 k-points) to 12 min (bands at 320 k-points) on 16 vCPUs (Intel Xeon), summing to 36 min.", "BoltzTraP2, band interpolation and Boltzmann transport (80 atoms, 18 bands, 260 irreducible k-points): 7 s on 4 vCPUs (AMD EPYC).", "Together these used 9.6 vCPU-hours."]}}